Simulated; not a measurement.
{"material": "amorphous SiO₂/largely crystalline HfO₂ with an oxide layer of 75% Te and 25% Sr", "family": "dipole layers between amorphous silica and largely crystalline hafnia", "design": {"dopant": "Sr", "codopant": "Te", "share": 75}, "added_cations_1e14_per_cm2": {"Sr": 1.81, "Te": 5.44}, "method": "Learned potentials made this structure. NEP89 quenched the two films, and PET-MAD relaxed them, and then, with every mass set to 25 u, melted the middle of the stack at 5000 K, held it at 3200 K for 4.5 ps, cooled it to 1400 K in 9 ps and then to 100 K, and relaxed it. r²SCAN at 500 eV (PAW, Γ point, dipole correction) then relaxed it for up to 12 steps, towards 0.12 eV/Å. Atoms tagged 0 stayed where the potentials put them, and those tagged 2 moved as one body. The undoped stacks' and crystalline oxides' values were calculated beforehand in the DFT code, with the same PAW files. A threshold shift is the vacuum step of a blank, which is the same stack with a layer of HfO₂, less this stack's.", "check_against_measurements": "This method missed its check: for six elements, differences between mean shifts were 0.32 V off, where 0.25 was allowed and predicting no change gives 0.44. That supports a large change's direction, and not its size. The other quantities are unchecked. Measured with Sr alone, in other stacks: the most negative of five caps of unknown dose (Kirsch et al., Applied Physics Letters, 2008), whose shifts were 0.25 to 0.6 V in size (Sivasubramani et al., VLSI Symposium 2007). No measured shift was compared for Te.", "limits": "There is no silicon channel, gate metal or fixed charge, and the layer was put at the interface by hand. The potentials have no explicit long-range electrostatics. PET-MAD's energies favour large dipoles more than r²SCAN's do, so it probably exaggerates differences between layers. The slab's free faces can set its gap. The melt's height is fixed by an assumed volume for each oxide, which the added thickness mostly repeats.", "note": "This is one small glass. Its step scatters from glass to glass by 0.6 to 1.2 V, depending on the layer, so only the mean of many is a prediction. A state's shares are as the DFT code divides it among the atoms, and another division would give other shares.", "zero_of_the_shifts": "The blank only adds HfO₂ to HfO₂, which should shift nothing, yet its vacuum step lies 0.26 ± 0.05 V from that of the stack with no layer, for an unknown cause. So the zero of these shifts is unsure by about that much, and those from the blank were mostly more negative than the measured ones.", "threshold_shift_of_all_cells_V": {"mean": -0.873, "standard_error": 0.079, "cells": 127, "mean_from_the_stack_with_no_layer": -0.61}, "r2SCAN": {"vacuum_step_hafnia_less_silica_eV": -0.957, "slab_gap_eV": 3.125, "highest_filled_state_shares": {"O": 0.95, "Si": 0.0, "Hf": 0.05, "Te": 0.0, "Sr": 0.0}, "lowest_empty_state_shares": {"O": 0.49, "Si": 0.05, "Hf": 0.01, "Te": 0.43, "Sr": 0.01}, "threshold_shift_V": -0.587, "largest_force_left_eV_per_angstrom": 0.097, "dopants": {"Sr": {"effective_coordination_number": 4.04, "oxygen_bond_angstrom": 2.46, "share_of_its_oxygens_on_Si": 0.38, "share_of_its_oxygens_on_Hf": 0.38}, "Te": {"effective_coordination_number": 3.15, "oxygen_bond_angstrom": 1.922, "share_of_its_oxygens_on_Si": 0.32, "share_of_its_oxygens_on_Hf": 0.53}}, "Si_O_Si_bridges": 42, "oxygens_on_one_Si": 12, "O_O_bonds": 0}, "structure_from_the_learned_potentials": {"cell_angstrom": [10.5, 10.5, 30.0], "elements": "O Si Si Si O O O Si O O O O O O O Si O O Si Si O O Si O O Si O O Si O Si O Si O Si O O O Si O O O O O Si Si O O O Si O O O O Si O O Si O O O O O Si O Si O Si Si Si O O O O O Hf O Hf O O Hf Hf Hf Hf Hf O O O Hf O O O O Hf O Hf O O O O O O O O O O O O O Hf O Hf Hf O Hf Hf O O O O Hf Hf O O O Hf O O Hf O Hf Hf Hf O O O Hf O O O O Hf O O O O O O O Te O O O O Te Te O O Sr Sr O O Te Te Te O", "tags": "1110101001101010110001001000111010000111111011110110101010000101001110101111211111112121212222212212122212221221222111112111222111222211221221211111111111111111111111", "positions_angstrom": [[1.491, 8.87, 9.901], [6.282, 8.525, 10.417], [1.661, 10.173, 10.89], [6.634, 8.382, 7.52], [3.811, 0.359, 15.709], [3.826, 2.789, 8.835], [4.955, 9.162, 11.02], [9.465, 2.589, 8.288], [0.504, 2.255, 7.824], [8.461, 6.294, 12.503], [1.339, 6.413, 10.448], [0.215, 10.23, 7.781], [5.872, 7.017, 10.149], [9.564, 5.928, 6.1], [3.177, 5.76, 12.451], [0.152, 10.073, 6.146], [10.347, 2.589, 12.237], [4.96, 2.765, 11.179], [8.408, 1.641, 5.851], [4.251, 2.934, 7.295], [5.741, 6.997, 7.522], [1.194, 7.44, 12.926], [5.97, 5.375, 7.443], [7.142, 5.053, 6.379], [6.322, 4.955, 11.523], [5.689, 0.572, 6.113], [8.088, 7.968, 6.977], [10.138, 7.206, 8.411], [8.936, 2.097, 11.472], [9.708, 7.946, 10.796], [5.682, 5.462, 10.161], [8.391, 1.663, 7.486], [3.738, 3.437, 10.288], [6.766, 9.087, 8.962], [2.854, 0.858, 6.159], [1.548, 0.157, 5.487], [4.211, 0.313, 5.443], [1.134, 0.91, 9.996], [0.416, 7.619, 9.797], [2.249, 6.978, 16.322], [4.123, 5.01, 10.089], [3.639, 9.165, 13.477], [2.313, 3.038, 13.48], [4.683, 4.481, 6.996], [5.876, 7.475, 14.998], [0.462, 8.868, 13.305], [1.055, 9.36, 14.7], [9.154, 2.453, 9.894], [3.076, 2.492, 6.234], [6.107, 3.48, 12.095], [0.741, 4.888, 12.48], [6.43, 4.784, 8.879], [7.383, 8.636, 11.605], [9.149, 4.119, 7.891], [8.702, 7.763, 12.052], [2.651, 0.53, 7.769], [9.362, 8.614, 13.321], [9.586, 7.378, 6.877], [9.504, 0.503, 5.452], [8.792, 3.213, 5.452], [6.974, 1.133, 5.262], [2.239, 3.318, 10.904], [6.045, 9.573, 6.607], [1.622, 6.176, 12.024], [5.433, 1.809, 7.15], [8.686, 4.574, 6.397], [0.757, 9.982, 12.19], [4.302, 9.974, 12.246], [1.319, 3.339, 12.26], [1.196, 0.878, 8.403], [5.533, 0.459, 12.781], [10.424, 8.464, 5.98], [7.507, 8.465, 18.012], [2.983, 6.594, 19.448], [0.905, 5.138, 20.564], [6.542, 8.459, 19.779], [10.136, 1.283, 22.922], [3.002, 4.913, 20.744], [4.999, 7.928, 21.161], [8.508, 0.623, 11.821], [10.131, 3.48, 20.59], [7.999, 6.653, 17.557], [10.073, 6.736, 20.553], [3.218, 1.72, 19.965], [6.636, 5.062, 24.311], [6.613, 6.313, 19.109], [4.888, 9.014, 24.675], [4.85, 2.066, 21.164], [4.888, 7.646, 23.205], [2.753, 10.32, 20.083], [3.132, 3.812, 22.725], [6.636, 6.53, 22.916], [10.14, 3.811, 22.728], [10.136, 5.06, 24.314], [3.134, 1.282, 22.92], [5.369, 3.75, 18.102], [4.883, 3.765, 24.676], [1.389, 9.011, 24.677], [3.099, 0.199, 11.425], [10.135, 6.53, 22.921], [3.548, 3.773, 19.237], [1.388, 3.764, 24.688], [1.385, 0.953, 24.738], [8.386, 0.957, 24.736], [5.013, 2.628, 16.401], [8.383, 6.209, 24.735], [6.643, 3.809, 22.728], [4.887, 0.955, 24.73], [4.833, 5.314, 21.222], [4.887, 2.396, 23.204], [6.644, 9.059, 22.722], [6.662, 1.712, 20.287], [1.386, 7.645, 23.202], [1.385, 6.207, 24.735], [8.387, 7.648, 23.203], [2.902, 9.082, 15.355], [7.495, 4.365, 17.301], [7.037, 6.724, 15.78], [8.147, 7.496, 21.014], [9.902, 3.281, 18.563], [10.136, 10.308, 24.308], [3.196, 8.476, 20.52], [4.625, 8.546, 18.794], [4.631, 8.006, 15.967], [3.138, 6.531, 22.92], [6.639, 10.311, 24.307], [10.138, 9.06, 22.721], [6.84, 10.319, 20.109], [6.777, 5.388, 20.897], [9.765, 6.85, 18.648], [1.386, 2.398, 23.211], [8.388, 2.4, 23.209], [3.135, 10.307, 24.307], [8.391, 3.765, 24.686], [8.488, 2.308, 21.056], [1.315, 7.773, 21.079], [3.135, 5.06, 24.312], [6.64, 1.282, 22.917], [4.989, 1.663, 18.732], [4.888, 6.208, 24.738], [8.39, 9.014, 24.678], [3.888, 7.034, 17.705], [3.136, 9.059, 22.72], [1.529, 2.565, 20.96], [8.843, 5.039, 20.743], [2.124, 1.599, 18.18], [6.754, 1.004, 15.163], [0.05, 0.963, 16.639], [2.078, 9.413, 17.284], [8.668, 2.827, 17.204], [7.487, 1.725, 18.136], [1.002, 4.411, 15.676], [6.372, 8.788, 14.226], [9.692, 6.285, 16.148], [0.81, 5.745, 16.974], [5.456, 0.794, 16.694], [5.183, 6.412, 13.949], [5.348, 3.725, 13.554], [2.074, 2.219, 15.734], [9.201, 4.911, 14.059], [6.516, 3.737, 19.752], [4.647, 5.342, 17.182], [0.889, 0.136, 18.095], [7.221, 10.425, 13.567], [3.952, 4.953, 14.023], [7.65, 2.952, 12.236]]}, "structure_after_r2SCAN": {"cell_angstrom": [10.5, 10.5, 30.0], "elements": "O Si Si Si O O O Si O O O O O O O Si O O Si Si O O Si O O Si O O Si O Si O Si O Si O O O Si O O O O O Si Si O O O Si O O O O Si O O Si O O O O O Si O Si O Si Si Si O O O O O Hf O Hf O O Hf Hf Hf Hf Hf O O O Hf O O O O Hf O Hf O O O O O O O O O O O O O Hf O Hf Hf O Hf Hf O O O O Hf Hf O O O Hf O O Hf O Hf Hf Hf O O O Hf O O O O Hf O O O O O O O Te O O O O Te Te O O Sr Sr O O Te Te Te O", "tags": "1110101001101010110001001000111010000111111011110110101010000101001110101111211111112121212222212212122212221221222111112111222111222211221221211111111111111111111111", "positions_angstrom": [[1.518, 8.816, 9.903], [6.302, 8.499, 10.415], [1.672, 10.121, 10.889], [6.634, 8.382, 7.52], [3.833, 0.233, 15.765], [3.826, 2.789, 8.835], [4.961, 9.097, 11.026], [9.465, 2.589, 8.288], [0.504, 2.255, 7.824], [8.474, 6.241, 12.452], [1.332, 6.352, 10.459], [0.215, 10.23, 7.781], [5.926, 6.982, 10.156], [9.564, 5.928, 6.1], [3.171, 5.665, 12.484], [0.152, 10.073, 6.146], [10.342, 2.511, 12.221], [4.954, 2.721, 11.171], [8.408, 1.641, 5.851], [4.251, 2.934, 7.295], [5.741, 6.997, 7.522], [1.21, 7.358, 12.937], [5.97, 5.375, 7.443], [7.142, 5.053, 6.379], [6.326, 4.898, 11.532], [5.689, 0.572, 6.113], [8.088, 7.968, 6.977], [10.138, 7.206, 8.411], [8.93, 2.034, 11.454], [9.734, 7.92, 10.794], [5.696, 5.434, 10.178], [8.391, 1.663, 7.486], [3.738, 3.417, 10.295], [6.766, 9.087, 8.962], [2.854, 0.858, 6.159], [1.548, 0.157, 5.487], [4.211, 0.313, 5.443], [1.147, 0.864, 9.998], [0.433, 7.576, 9.799], [2.336, 6.846, 16.29], [4.133, 4.992, 10.118], [3.653, 9.082, 13.484], [2.284, 2.925, 13.484], [4.683, 4.481, 6.996], [5.922, 7.37, 14.994], [0.487, 8.792, 13.312], [1.092, 9.258, 14.712], [9.159, 2.437, 9.886], [3.076, 2.492, 6.234], [6.109, 3.417, 12.089], [0.736, 4.813, 12.496], [6.43, 4.784, 8.879], [7.409, 8.603, 11.595], [9.149, 4.119, 7.891], [8.722, 7.719, 12.037], [2.651, 0.53, 7.769], [9.388, 8.533, 13.325], [9.586, 7.378, 6.877], [9.504, 0.503, 5.452], [8.792, 3.213, 5.452], [6.974, 1.133, 5.262], [2.24, 3.284, 10.909], [6.045, 9.573, 6.607], [1.622, 6.092, 12.033], [5.433, 1.809, 7.15], [8.686, 4.574, 6.397], [0.781, 9.912, 12.199], [4.305, 9.901, 12.256], [1.307, 3.261, 12.263], [1.196, 0.878, 8.403], [5.535, 0.376, 12.8], [10.424, 8.464, 5.98], [7.55, 8.331, 18.009], [3.072, 6.45, 19.45], [0.971, 4.993, 20.558], [6.623, 8.329, 19.808], [10.216, 1.126, 22.934], [3.077, 4.775, 20.752], [5.077, 7.792, 21.17], [8.5, 0.558, 11.774], [10.204, 3.338, 20.604], [8.058, 6.542, 17.548], [10.14, 6.583, 20.575], [3.29, 1.57, 19.99], [6.716, 4.905, 24.322], [6.7, 6.179, 19.122], [4.967, 8.857, 24.687], [4.933, 1.881, 21.175], [4.967, 7.489, 23.216], [2.82, 10.169, 20.094], [3.211, 3.655, 22.736], [6.715, 6.373, 22.928], [10.219, 3.655, 22.739], [10.215, 4.904, 24.325], [3.213, 1.126, 22.931], [5.443, 3.614, 18.112], [4.962, 3.608, 24.687], [1.468, 8.854, 24.688], [3.109, 0.138, 11.434], [10.214, 6.374, 22.932], [3.641, 3.626, 19.264], [1.467, 3.607, 24.699], [1.464, 0.797, 24.749], [8.465, 0.8, 24.748], [5.078, 2.49, 16.421], [8.462, 6.052, 24.746], [6.722, 3.653, 22.739], [4.966, 0.798, 24.741], [4.902, 5.174, 21.254], [4.966, 2.239, 23.215], [6.723, 8.902, 22.733], [6.748, 1.569, 20.303], [1.465, 7.489, 23.214], [1.464, 6.05, 24.746], [8.466, 7.491, 23.214], [2.928, 8.954, 15.377], [7.598, 4.26, 17.288], [7.105, 6.606, 15.739], [8.22, 7.36, 21.025], [9.935, 3.145, 18.575], [10.215, 10.151, 24.319], [3.269, 8.33, 20.538], [4.708, 8.418, 18.805], [4.702, 7.912, 15.977], [3.217, 6.375, 22.932], [6.718, 10.154, 24.318], [10.218, 8.903, 22.732], [6.995, 10.187, 20.084], [6.846, 5.242, 20.913], [9.809, 6.674, 18.669], [1.465, 2.242, 23.223], [8.467, 2.243, 23.221], [3.214, 10.15, 24.318], [8.47, 3.609, 24.698], [8.571, 2.155, 21.067], [1.397, 7.609, 21.087], [3.214, 4.903, 24.323], [6.719, 1.125, 22.928], [5.049, 1.504, 18.731], [4.967, 6.051, 24.749], [8.469, 8.857, 24.689], [3.967, 6.913, 17.719], [3.215, 8.902, 22.731], [1.606, 2.422, 20.974], [8.912, 4.888, 20.794], [2.187, 1.454, 18.207], [6.775, 0.874, 15.169], [0.114, 0.847, 16.673], [2.105, 9.275, 17.304], [8.738, 2.711, 17.193], [7.521, 1.657, 18.118], [0.992, 4.306, 15.698], [6.408, 8.663, 14.177], [9.785, 6.273, 16.135], [0.865, 5.669, 16.962], [5.482, 0.656, 16.722], [5.18, 6.307, 13.974], [5.349, 3.644, 13.551], [2.114, 2.121, 15.738], [9.17, 4.913, 14.086], [6.57, 3.592, 19.768], [4.733, 5.224, 17.202], [0.942, 0.016, 18.118], [7.218, 10.339, 13.576], [3.958, 4.861, 14.039], [7.644, 2.883, 12.224]]}, "run_times": ["melt and quench of 2 cells with the learned potential PET-MAD, 64 runs (166 atoms): 2,461 to 4,590 s each on 4 vCPUs (AMD EPYC, Intel Xeon).", "r²SCAN relaxation, 128 runs (166 atoms): 135 to 1,340 s each on 16 vCPUs (AMD EPYC, Intel Xeon).", "HSE06 single point, 3 runs (166 atoms): 553 to 999 s each on 16 vCPUs (AMD EPYC, Intel Xeon)."]}